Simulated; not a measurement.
{"reaction": "Hf(nPr)4 → HfH(nPr)3 + propene", "what": "β-Hydride elimination from nPr in tetrapropylhafnium, in the gas", "ligands": {"nPr": "propyl"}, "about": "Each species is calculated as one uncharged molecule in vacuum, in its lowest form found, whatever its form in a real solid, liquid or vapour. Molecules are chosen to fill series, and some have never been made.", "series": ["β-Hydride elimination from nPr in M(nPr)4, in the gas", "β-Hydride elimination from X in HfX4, in the gas", "β-Hydride elimination from nPr in Hf(nPr)Z3, in the gas"], "method": {"program": "The DFT code, in Gaussian basis sets, with all electrons and scalar relativity (X2C).", "structures": "Shapes, conformers and spins were searched with the learned potential OrbMol-v2. The lowest few of each spin were then relaxed in PBE0-D3(BJ), which also gave the harmonic vibrations. That used x2c-TZVPPall on C and H, and the energies' basis on other atoms.", "energies": "Single points on those structures, each with a search for lower electronic states, in x2c-TZVPPall (quadruple zeta from K on) with added diffuse functions, and with no counterpoise correction. Open shells are unrestricted, and so is a singlet where that lowers it. Each species has the spin that is lowest in ωB97M-V, which is the main method. ωB97M(2) is a double hybrid.", "CCSD(T)": "On restricted Hartree–Fock orbitals, in x2c-TZVPPall, plus MP2's change on going to x2c-QZVPPall with added diffuse functions. Hf to Hg instead have cc-pwCVTZ-PP and cc-pwCVQZ-PP, with core potentials. The valence is correlated, with any shells just under it, and the rest is frozen. It isn't extrapolated to a complete basis.", "thermal_terms": "An ideal gas at 1 bar, of rigid rotors with PBE0-D3(BJ)'s unscaled harmonic vibrations. The entropy of modes under about 100 cm⁻¹ is damped by Grimme's formula. Only one conformer counts, so entropies and free energies of floppy molecules are rough. All the methods share these terms, and the spin–orbit shift.", "charges_and_bond_orders": "Intrinsic charges and spin populations come from the DFT code's own form of intrinsic atomic orbitals, and bond orders are Wiberg–Mayer indices in similar orbitals.", "spin_orbit_coupling": "Its shift is that of self-consistent two-component PBE0, in a triple-zeta basis with spin–orbit core potentials on heavy atoms. A light degenerate radical has its first-order lowering instead, and a free F, Cl or Br atom has its hydride's shift plus that lowering (an atom's from the DFT code's built-in PBE atom)."}, "check_against_measurements": "This kind of step is unchecked, as the check had no such case. On 16 measured enthalpies of reductive elimination (of H2, CH4, SiH4 or a halogen, mostly from groups 13 and 14), ωB97M-V is off by a mean of 11 kJ/mol (3.7%), and passes the marks that were set beforehand.", "check_of_the_search": "Of 139 random reactions that were searched again, with 2.5 times the effort and other random starts, 0 of 263 species and 2 of 32 saddles came out over 4 kJ/mol lower. The largest fall in a barrier was 41 kJ/mol (13%). The reaction enthalpies moved by a mean of 0.1 kJ/mol (0.04%). That leaves out 1 whose repeat hadn't ended.", "products_less_reactants": {"enthalpy_at_298_K_kJ_per_mol": {"ωB97M-V": 117.7, "PBE0-D3(BJ)": 128.6, "r²SCAN-D4": 121.6, "ωB97M(2)": 122.3, "CCSD(T)": 117.9}, "agreement": "The 5 values agree on its sign. They span 11 kJ/mol, or 9% of ωB97M-V's.", "its_parts_kJ_per_mol": {"ωB97M-V electronic energy": 134.0, "spin–orbit shift": 0.1, "PBE0-D3(BJ) zero-point energy": -16.7, "heating to 298 K": 0.3}, "PBE0-D3(BJ)_entropy_at_298_K_J_per_mol_K": 177, "ωB97M-V_Gibbs_energy_at_1_bar_kJ_per_mol": {"298 K": 65, "500 K": 26, "700 K": -13}, "D3(BJ)_dispersion's_part_of_PBE0's_value_kJ_per_mol": 17.8}, "barrier": {"path": "One step, in the reactant's spin, in which a hydrogen moves from the ligand's β carbon to the centre, through a four-membered ring. No other mechanism was searched, and one may be faster.", "search": "It's the lowest found in 48 tries with the learned potential OrbMol-v2, refined in PBE0-D3(BJ). It was followed downhill to both sides in PBE0-D3(BJ) too.", "check_against_measurements": "This reaction counts as unchecked, as the check had too few cases like it. A check on 9 measured activation energies (of β-hydride elimination from alkyls of B, Al and Ga, and of the decay of SiH4, Si2H6 and GeH4) missed its marks, as only 5 gave a saddle in PBE0. With ωB97M-V added for such saddles, 9 of the same cases give one, and ωB97M-V is off by a mean of 10 kJ/mol (6.3%), and most on Si2H6, whose saddle lies under its products. Its changes between like molecules are 83% off, and too few are clear for a verdict.", "notes": ["In enthalpy the saddle lies below the separate products, so parting those takes more than this barrier."], "from_the_separate_reactants_to_the_saddle_without_tunnelling": {"enthalpy_at_298_K_kJ_per_mol": {"ωB97M-V": 107.7, "PBE0-D3(BJ)": 114.4, "r²SCAN-D4": 107.7, "ωB97M(2)": 107.7, "CCSD(T)": 107.5}, "agreement": "The 5 values agree on its sign. They span 7 kJ/mol, or 6% of ωB97M-V's.", "its_parts_kJ_per_mol": {"ωB97M-V electronic energy": 118.4, "spin–orbit shift": 0.5, "PBE0-D3(BJ) zero-point energy": -8.2, "heating to 298 K": -3.0}, "PBE0-D3(BJ)_entropy_at_298_K_J_per_mol_K": -25, "ωB97M-V_Gibbs_energy_at_1_bar_kJ_per_mol": {"298 K": 115, "500 K": 118, "700 K": 120}, "D3(BJ)_dispersion's_part_of_PBE0's_value_kJ_per_mol": -3.4}, "saddle_in_PBE0-D3(BJ)": {"imaginary_wavenumber_cm⁻¹": 82, "breaking": [{"bond": "C–H", "length_Å": 2.073, "order": 0.12}, {"bond": "Hf–C", "length_Å": 2.55, "order": 0.29}], "forming": [{"bond": "Hf–H", "length_Å": 1.87, "order": 0.66}], "moving_hydrogen's_intrinsic_charge_e": -0.27, "centre's_intrinsic_charge_e": 1.32, "atoms_Å": "Hf 0.000 0.000 0.000; C -0.745 1.010 3.410; C -1.528 1.690 2.296; C -0.690 1.871 1.029; H -0.384 0.024 3.103; H -1.351 0.873 4.308; H 0.128 1.606 3.689; H -2.423 1.099 2.080; H -1.898 2.654 2.664; H 0.186 2.487 1.283; H -1.246 2.464 0.286; C -0.296 1.326 -4.409; C -0.272 1.368 -2.887; C -0.045 0.008 -2.230; H -0.462 2.315 -4.844; H 0.649 0.941 -4.800; H -1.090 0.664 -4.763; H 0.503 2.075 -2.567; H -1.217 1.797 -2.533; H 0.894 -0.432 -2.602; H -0.830 -0.689 -2.559; C -3.382 -1.426 -1.247; C -2.614 -0.694 -0.159; C -1.512 -1.514 0.509; H -2.702 -1.821 -2.004; H -3.921 -2.272 -0.816; H -4.104 -0.778 -1.749; H -2.218 0.241 -0.640; H -3.303 -0.295 0.588; H -1.701 -1.711 1.562; H -1.353 -2.470 0.005; C 2.901 0.265 2.045; C 2.696 0.033 0.585; C 2.324 1.009 -0.282; H 3.957 0.499 2.217; H 2.313 1.110 2.405; H 2.647 -0.615 2.633; H 1.077 -1.216 0.926; H 3.092 -0.894 0.189; H 2.424 0.876 -1.352; H 2.094 2.007 0.074"}}, "rates": {"method": "Transition-state theory for this one path, with no tunnelling or recrossing. It's capped where the step or its reverse would outrun the collisions of hard spheres 5 Å across. It's the forward rate alone, in the high-pressure limit, so a small molecule at a reactor's pressure can be far slower, and a surface far faster. The rates aren't checked against measurements, and an error of 10 kJ/mol changes one 8-fold at 300 °C. The methods share their entropies, whose error can be tenfold too, and isn't in the spread.", "200 °C": {"log10_of_the_rate_per_s": {"ωB97M-V": 0.0, "PBE0-D3(BJ)": -0.7, "r²SCAN-D4": 0.0, "ωB97M(2)": 0.0, "CCSD(T)": 0.1}, "spread_across_methods_in_powers_of_ten": 0.8, "in_ωB97M-V": {"set_by": "the saddle", "ΔH_kJ_per_mol": 107, "log10_of_the_prefactor_of_exp(−ΔH/RT)_per_s": 11.9}}, "300 °C": {"log10_of_the_rate_per_s": {"ωB97M-V": 2.3, "PBE0-D3(BJ)": 1.7, "r²SCAN-D4": 2.3, "ωB97M(2)": 2.3, "CCSD(T)": 2.3}, "spread_across_methods_in_powers_of_ten": 0.6, "in_ωB97M-V": {"set_by": "the saddle", "ΔH_kJ_per_mol": 107, "log10_of_the_prefactor_of_exp(−ΔH/RT)_per_s": 12.0}}, "400 °C": {"log10_of_the_rate_per_s": {"ωB97M-V": 3.9, "PBE0-D3(BJ)": 3.4, "r²SCAN-D4": 3.9, "ωB97M(2)": 3.9, "CCSD(T)": 3.9}, "spread_across_methods_in_powers_of_ten": 0.5, "in_ωB97M-V": {"set_by": "the saddle", "ΔH_kJ_per_mol": 107, "log10_of_the_prefactor_of_exp(−ΔH/RT)_per_s": 12.1}}}, "species": [{"species": "Hf(nPr)4", "name": "tetrapropylhafnium", "formula": "C12H28Hf", "spin": "singlet", "starts_relaxed": {"by the learned potential": 56, "by DFT, until clearly higher": 2}, "in_PBE0-D3(BJ)": {"bonds_to_the_centre": [{"ligand": "nPr", "count": 4, "distances_Å": {"Hf–C": 2.21}, "bond_order": 0.86, "relaxed_force_constant_N_per_m": 183, "ligand's_intrinsic_charge_e": -0.36}], "angles_degrees": {"C–Hf–C": [109, 110]}, "centre's_charge_e": {"intrinsic": 1.48, "Bader": 2.26}, "dipole_moment_D": 0.17, "highest_filled_level_eV": -6.69, "orbital_gap_eV": 6.27, "zero_point_energy_kJ_per_mol": 962.8, "entropy_at_298_K_J_per_mol_K": 645, "strongest_harmonic_infrared_bands_[cm⁻¹,km/mol]": [[3012, 102], [3026, 155], [3050, 85], [3092, 186], [3114, 175]], "atoms_Å": "Hf 0.000 0.000 0.000; C -0.484 1.326 3.251; C -1.416 1.863 2.175; C -0.750 1.919 0.800; H -0.170 0.297 3.041; H -0.958 1.321 4.234; H 0.424 1.931 3.319; H -2.311 1.234 2.129; H -1.771 2.855 2.481; H 0.097 2.623 0.829; H -1.445 2.331 0.052; C 1.036 -2.185 -2.526; C 1.077 -0.715 -2.919; C 0.003 0.109 -2.206; H 1.781 -2.772 -3.066; H 1.235 -2.325 -1.457; H 0.055 -2.618 -2.733; H 2.069 -0.311 -2.689; H 0.974 -0.639 -4.008; H -0.994 -0.236 -2.527; H 0.057 1.164 -2.511; C -3.478 -0.805 -0.385; C -2.527 -1.980 -0.220; C -1.326 -1.638 0.663; H -3.845 -0.461 0.585; H -2.989 0.048 -0.867; H -4.344 -1.066 -0.996; H -3.086 -2.830 0.189; H -2.181 -2.305 -1.207; H -1.678 -1.369 1.672; H -0.687 -2.522 0.806; C 3.721 -1.720 2.098; C 2.292 -1.595 1.590; C 2.046 -0.348 0.741; H 4.425 -1.758 1.263; H 3.988 -0.857 2.713; H 3.862 -2.621 2.701; H 1.609 -1.602 2.448; H 2.041 -2.492 1.013; H 2.719 -0.353 -0.132; H 2.325 0.550 1.316"}}, {"species": "HfH(nPr)3", "name": "hydridotripropylhafnium", "formula": "C9H22Hf", "spin": "singlet", "starts_relaxed": {"by the learned potential": 72, "by DFT, until clearly higher": 2}, "in_PBE0-D3(BJ)": {"bonds_to_the_centre": [{"ligand": "H", "count": 1, "distances_Å": {"Hf–H": 1.859}, "bond_order": 0.86, "relaxed_force_constant_N_per_m": 161, "ligand's_intrinsic_charge_e": -0.34}, {"ligand": "nPr", "count": 3, "distances_Å": {"Hf–C": 2.185}, "bond_order": 0.89, "relaxed_force_constant_N_per_m": 184, "ligand's_intrinsic_charge_e": -0.35}], "angles_degrees": {"C–Hf–C": [108, 109, 113], "C–Hf–H": [108, 109]}, "centre's_charge_e": {"intrinsic": 1.42, "Bader": 2.25}, "dipole_moment_D": 1.26, "highest_filled_level_eV": -6.91, "orbital_gap_eV": 6.25, "zero_point_energy_kJ_per_mol": 736.8, "entropy_at_298_K_J_per_mol_K": 557, "strongest_harmonic_infrared_bands_[cm⁻¹,km/mol]": [[575, 187], [1660, 403], [3028, 127], [3094, 117], [3113, 96]], "atoms_Å": "Hf 0.000 0.000 0.000; H 0.007 -1.688 -0.778; C 1.543 0.255 4.362; C 1.386 0.635 2.896; C 0.390 -0.237 2.137; H 0.587 0.329 4.886; H 2.259 0.901 4.874; H 1.891 -0.777 4.459; H 1.076 1.684 2.832; H 2.365 0.589 2.409; H -0.592 -0.207 2.638; H 0.701 -1.298 2.188; C 1.033 3.492 0.061; C 1.395 2.703 -1.188; C 1.584 1.217 -0.896; H 0.087 3.146 0.493; H 0.922 4.557 -0.150; H 1.802 3.381 0.830; H 2.300 3.135 -1.630; H 0.609 2.836 -1.938; H 2.435 1.081 -0.205; H 1.866 0.667 -1.810; C -1.855 1.199 -2.751; C -2.243 1.824 -1.419; C -1.992 0.888 -0.239; H -2.405 0.270 -2.921; H -0.787 0.957 -2.790; H -2.061 1.867 -3.589; H -3.297 2.125 -1.463; H -1.680 2.753 -1.279; H -2.617 -0.019 -0.351; H -2.315 1.346 0.706"}}, {"species": "propene", "name": "propene", "formula": "C3H6", "smiles": "C=CC", "spin": "singlet"}], "run_times": ["search over shapes, conformers and spins, with the learned potential OrbMol-v2, 3 runs (9 to 41 atoms): 18 to 366 s each on 4 vCPUs (AMD EPYC, Intel Xeon).", "PBE0-D3(BJ) relaxations and vibrations, in the DFT code, 2 runs (32 to 41 atoms): 337 to 501 s each on 16 vCPUs (AMD EPYC).", "single points in four functionals, with PBE0's charges and bond orders, in the DFT code, 3 runs (32 to 41 atoms): 119 to 217 s each on 16 vCPUs (AMD EPYC).", "PBE0-D3(BJ) relaxations and vibrations, in the DFT code (9 atoms): 12 s on 4 vCPUs (AMD EPYC).", "single points in four functionals, with PBE0's charges and bond orders, in the DFT code (9 atoms): 27 s on 4 vCPUs (AMD EPYC).", "PBE0 single points without and with spin–orbit coupling, in the DFT code, 3 runs (32 to 41 atoms): 13 to 25 s each on 16 vCPUs (AMD EPYC).", "CCSD(T) in a triple-zeta basis, and MP2 in a quadruple-zeta one, in the DFT code, 3 runs (32 to 41 atoms): 61 to 106 s each on one H200.", "PBE0 single points without and with spin–orbit coupling, in the DFT code (9 atoms): 4 s on 4 vCPUs (AMD EPYC).", "CCSD(T) in a triple-zeta basis, and MP2 in a quadruple-zeta one, in the DFT code (9 atoms): 7 s on 8 vCPUs (AMD EPYC).", "search for the saddle point, with the learned potential OrbMol-v2 (41 atoms): 2,033 s on 4 vCPUs (AMD EPYC).", "PBE0-D3(BJ) saddle search and vibrations, in the DFT code (41 atoms): 786 s on 16 vCPUs (AMD EPYC)."]}